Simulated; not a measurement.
{"formula": "MgVAsO6", "space_group": "P-31c", "property": "band gap under pressure", "method": {"name": "r²SCAN, from cells of slightly less and more volume with the shape and atoms relaxed, at 0 K", "program": "dft", "known_error": "In our tests of r²SCAN on nine mostly stiff crystals without moments, the gap's dE/d ln V was on average 1.0 eV from the measured one and its dE/dP 7 meV per GPa, though a soft crystal's error per GPa can be many times that."}, "notes": ["The remaining notes are on the crystal's structure and ground state.", "The gap in r²SCAN is typically 20 to 30% too narrow, by our tests."], "caution": "Some of these results are doubtful; see the notes after them.", "structure": {"cell": {"a": 4.832, "c": 9.005}, "sites": [["Mg", "2b", 0, 0, 0], ["V", "2c", "1/3", "2/3", 0.25], ["As", "2d", "2/3", "1/3", 0.25], ["O", "12i", 0.0072, 0.3657, 0.6378]], "relaxed_in": "r²SCAN", "starting_structure": "a calculated one from the Alexandria database"}, "values": {"gap_slope_with_pressure_meV_per_GPa": -1.9, "gap_slope_with_log_volume_eV": 0.26, "least_direct_gap_slope_with_log_volume_eV": 1.17, "hydrostatic_bulk_modulus_GPa": 135}, "ground_state": {"method": "r²SCAN", "program": "dft", "energy_above_hull_meV_per_atom": 82, "band_gap_eV": 1.74, "magnetic_order": "none"}, "notes_on_the_results": {"notes": ["With 2% less and more volume (steps of 0.02 in ln V), and the shape and atoms relaxed, the pressure changes by +2.84 and −2.54 GPa, which is a bulk modulus of 135 GPa. Each 1% of volume changes a by 0.20% and c by 0.60%.", "The r²SCAN gap changes by −6 meV when squeezed and by +5 meV when stretched, so dE/d ln V is 0.26 eV and dE/dP is −1.9 meV per GPa.", "The least direct gap changes by −26 meV when squeezed and by +21 meV when stretched, so its dE/d ln V is 1.17 eV and its dE/dP is −8.7 meV per GPa.", "A slope of under 1 eV in the volume is within the method's error, so even its sign is unsure."]}, "run_times": {"this_property": ["r²SCAN relaxation in a fixed cell, 5 runs (18 atoms, 256 k-points): from 10 s to 14 s (both of those: 3 steps) on 16 vCPUs (Intel Xeon), summing to 62 s.", "r²SCAN single point with band energies, 3 runs (18 atoms, 75 k-points, bands at 25 k-points): 11 to 12 s each on 4 vCPUs (Intel Xeon), summing to 35 s.", "Together these used 19 vCPU-minutes."]}}